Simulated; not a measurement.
{"reaction": "Hf(OH) → Hf + OH", "what": "Loss of OH from hydroxohafnium as a radical, in the gas", "ligands": {"OH": "hydroxo"}, "about": "Each species is calculated as one uncharged molecule in vacuum, in its lowest form found, whatever its form in a real solid, liquid or vapour. Molecules are chosen to fill series, and some have never been made.", "series": ["Loss of OH from M(OH) as a radical, in the gas", "Loss of X from HfX as a radical, in the gas", "Loss of OH from Hf(OH)ₙ as a radical, in the gas"], "method": {"program": "The DFT code, in Gaussian basis sets, with all electrons and scalar relativity (X2C).", "structures": "Shapes, conformers and spins were searched with the learned potential OrbMol-v2. The lowest few of each spin were then relaxed in PBE0-D3(BJ), which also gave the harmonic vibrations. That used x2c-TZVPPall on C and H, and the energies' basis on other atoms.", "energies": "Single points on those structures, each with a search for lower electronic states, in x2c-TZVPPall (quadruple zeta from K on) with added diffuse functions, and with no counterpoise correction. Open shells are unrestricted, and so is a singlet where that lowers it. Each species has the spin that is lowest in ωB97M-V, which is the main method. ωB97M(2) is a double hybrid. Its second-order term can fail badly for a partly filled d shell, above all in the first row.", "CCSD(T)": "On restricted Hartree–Fock orbitals, in x2c-TZVPPall, plus MP2's change on going to x2c-QZVPPall with added diffuse functions. Hf to Hg instead have cc-pwCVTZ-PP and cc-pwCVQZ-PP, with core potentials. The valence is correlated, with any shells just under it, and the rest is frozen. It isn't extrapolated to a complete basis.", "thermal_terms": "An ideal gas at 1 bar, of rigid rotors with PBE0-D3(BJ)'s unscaled harmonic vibrations. The entropy of modes under about 100 cm⁻¹ is damped by Grimme's formula. Only one conformer counts, so entropies and free energies of floppy molecules are rough. All the methods share these terms, and the spin–orbit shift.", "charges_and_bond_orders": "Intrinsic charges and spin populations come from the DFT code's own form of intrinsic atomic orbitals, and bond orders are Wiberg–Mayer indices in similar orbitals.", "spin_orbit_coupling": "Only degenerate radicals' first-order lowering is counted, from their PBE0 orbitals, or for a free atom from the DFT code's built-in PBE atom."}, "check_against_measurements": "This reaction counts as unchecked, as the check had too few cases like it. On 30 measured transition metals' bond enthalpies (nearly all to F, Cl or methyl, and none of them to Zr or Hf), ωB97M-V is off by a mean of 18 kJ/mol (4.8%), and passes the marks that were set beforehand.", "check_of_the_search": "Of 139 random reactions that were searched again, with 2.5 times the effort and other random starts, 0 of 263 species and 2 of 32 saddles came out over 4 kJ/mol lower. The largest fall in a barrier was 41 kJ/mol (13%). The reaction enthalpies moved by a mean of 0.1 kJ/mol (0.04%). That leaves out 1 whose repeat hadn't ended.", "doubts": ["Hf has a degenerate ground state, whose spin–orbit lowering (about 37 kJ/mol to first order) is treated only roughly, and may be missed in part or wholly. Every method shares that error.", "Some of these results are doubtful; see the notes after them."], "products_less_reactants": {"enthalpy_at_298_K_kJ_per_mol": {"ωB97M-V": 527.2, "PBE0-D3(BJ)": 520.7, "r²SCAN-D4": 526.7, "ωB97M(2)": 536.6, "CCSD(T)": 541.2}, "agreement": "The 5 values agree on its sign. They span 20 kJ/mol, or 4% of ωB97M-V's.", "its_parts_kJ_per_mol": {"ωB97M-V electronic energy": 552.2, "spin–orbit shift": -20.5, "PBE0-D3(BJ) zero-point energy": -7.9, "heating to 298 K": 3.3}, "PBE0-D3(BJ)_entropy_at_298_K_J_per_mol_K": 106, "ωB97M-V_Gibbs_energy_at_1_bar_kJ_per_mol": {"298 K": 496, "500 K": 474, "700 K": 452}, "D3(BJ)_dispersion's_part_of_PBE0's_value_kJ_per_mol": 2.6}, "the_broken_bond_in_PBE0-D3(BJ)": {"ligand": "OH", "distances_Å": {"Hf–O": 1.857}, "bond_order": 1.29, "relaxed_force_constant_N_per_m": 495, "ligand's_intrinsic_charge_e": -0.3, "ligand's_Bader_charge_e": -0.66, "electronic_energy_to_part_the_unrelaxed_fragments_kJ_per_mol": 545, "their_relaxation_afterwards_kJ_per_mol": {"the rest": 0, "the ligand": -1}}, "ceilings_on_the_rate": {"method": "A rough ceiling, as no path was searched: the equilibrium constant, times the rate at which the two products would rejoin if every collision of hard spheres 5 Å across did so, and at most kT/h. A barrier to rejoining, a change of spin or the need to line up makes the real rate lower, perhaps by powers of ten. It's the forward rate alone, in the high-pressure limit, so a small molecule at a reactor's pressure can be far slower, and a surface far faster. The rates aren't checked against measurements, and an error of 10 kJ/mol changes one 8-fold at 300 °C. The methods share their entropies, whose error can be tenfold too, and isn't in the spread.", "200 °C": {"log10_of_the_rate_per_s": {"ωB97M-V": -42.7, "PBE0-D3(BJ)": -41.9, "r²SCAN-D4": -42.6, "ωB97M(2)": -43.7, "CCSD(T)": -44.2}, "spread_across_methods_in_powers_of_ten": 2.3, "in_ωB97M-V": {"set_by": "the products' parting", "ΔH_kJ_per_mol": 527, "log10_of_the_prefactor_of_exp(−ΔH/RT)_per_s": 15.6}}, "300 °C": {"log10_of_the_rate_per_s": {"ωB97M-V": -32.5, "PBE0-D3(BJ)": -31.9, "r²SCAN-D4": -32.5, "ωB97M(2)": -33.4, "CCSD(T)": -33.8}, "spread_across_methods_in_powers_of_ten": 1.9, "in_ωB97M-V": {"set_by": "the products' parting", "ΔH_kJ_per_mol": 527, "log10_of_the_prefactor_of_exp(−ΔH/RT)_per_s": 15.5}}, "400 °C": {"log10_of_the_rate_per_s": {"ωB97M-V": -25.4, "PBE0-D3(BJ)": -24.9, "r²SCAN-D4": -25.4, "ωB97M(2)": -26.2, "CCSD(T)": -26.5}, "spread_across_methods_in_powers_of_ten": 1.6, "in_ωB97M-V": {"set_by": "the products' parting", "ΔH_kJ_per_mol": 527, "log10_of_the_prefactor_of_exp(−ΔH/RT)_per_s": 15.5}}}, "species": [{"species": "Hf(OH)", "name": "hydroxohafnium", "formula": "HHfO", "spin": "doublet", "⟨S²⟩_in_ωB97M-V": 0.763, "spins_tried": ["doublet", "quartet"], "starts_relaxed": {"by the learned potential": 18, "by DFT, until clearly higher": 6}, "in_PBE0-D3(BJ)": {"bonds_to_the_centre": [{"ligand": "OH", "count": 1, "distances_Å": {"Hf–O": 1.857}, "bond_order": 1.29, "relaxed_force_constant_N_per_m": 495, "ligand's_intrinsic_charge_e": -0.3}], "centre's_charge_e": {"intrinsic": 0.3, "Bader": 0.66}, "centre's_intrinsic_spin_population": 1.03, "dipole_moment_D": 1.02, "highest_filled_level_eV": -4.4, "orbital_gap_eV": 3.01, "zero_point_energy_kJ_per_mol": 30.4, "entropy_at_298_K_J_per_mol_K": 265, "strongest_harmonic_infrared_bands_[cm⁻¹,km/mol]": [[172, 178], [735, 49], [4003, 283]], "atoms_Å": "Hf 0.000 0.000 0.000; O -0.364 1.224 -1.349; H -0.552 1.851 -2.040"}}, {"species": "Hf", "name": "hafnium atom", "formula": "Hf", "spin": "triplet", "⟨S²⟩_in_ωB97M-V": 2.003, "spins_tried": ["singlet", "triplet", "quintet"], "electronic_energies_of_other_low_spins_over_this_one_kJ_per_mol": {"broken-symmetry singlet (a mixture of spins, with ⟨S²⟩ = 1.00 in ωB97M-V)": {"ωB97M-V": 28.6, "PBE0-D3(BJ)": 30.5, "r²SCAN-D4": 19.1, "ωB97M(2)": 29.6}}, "in_PBE0-D3(BJ)": {"centre's_intrinsic_spin_population": 2.0, "dipole_moment_D": 0.0, "highest_filled_level_eV": -4.44, "orbital_gap_eV": 2.96, "zero_point_energy_kJ_per_mol": 0.0, "entropy_at_298_K_J_per_mol_K": 187, "atoms_Å": "Hf 0.000 0.000 0.000"}}, {"species": "OH", "name": "hydroxyl radical", "formula": "HO", "smiles": "[OH]", "spin": "doublet", "⟨S²⟩_in_ωB97M-V": 0.753}], "notes_on_the_results": {"doubts": ["Hf(OH) has a degenerate ground state, whose spin–orbit lowering (about 17 kJ/mol to first order) is treated only roughly, and may be missed in part or wholly. Every method shares that error."]}, "run_times": ["search over shapes, conformers and spins, with the learned potential OrbMol-v2, 2 runs (2 to 3 atoms): 14 to 17 s each on 4 vCPUs (AMD EPYC, Intel Xeon).", "PBE0-D3(BJ) relaxations and vibrations, in the DFT code, 3 runs (1 to 3 atoms): 5 to 921 s each on 4 vCPUs (AMD EPYC, Intel Xeon).", "single points in four functionals, with PBE0's charges and bond orders, in the DFT code, 4 runs (1 to 3 atoms): 8 to 229 s each on 4 vCPUs (AMD EPYC).", "PBE0 single points without and with spin–orbit coupling, in the DFT code, 3 runs (1 to 3 atoms): 4 to 37 s each on 4 vCPUs (AMD EPYC).", "CCSD(T) in a triple-zeta basis, and MP2 in a quadruple-zeta one, in the DFT code (3 atoms): 48 s on 8 vCPUs (AMD EPYC).", "CCSD(T) in a triple-zeta basis, and MP2 in a quadruple-zeta one, in the DFT code, 2 runs (1 to 2 atoms): 3 to 37 s each on 4 vCPUs (AMD EPYC).", "PBE0-D3(BJ) single points of the two unrelaxed fragments, in the DFT code (1 atoms): 16 s on 4 vCPUs (AMD EPYC)."]}